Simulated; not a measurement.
{"formula": "La2NiGa10", "space_group": "I4/mmm", "property": "barrier to an atom's migration", "of": {"atom": "Ga", "mechanism": "interstitial", "path": "the easiest that leads in all three directions"}, "method": {"name": "r²SCAN in a supercell, on paths from nudged elastic bands in the learned potential PET-MAD", "program": "The DFT code, with UPET 0.3.1 and ASE 3.30 for the paths", "known_error": ""}, "notes": ["The barrier is the least energy, above the lowest form of one isolated interstitial, at which the hops that were found join into one network in three directions. The energy to make the interstitial, its binding to other defects, and zero-point motion are left out.", "The supercell has 117 atoms and repeats every 13.0 Å, with the crystal's lattice held. The interstitial is neutral, since the crystal is a metal.", "The potential's own figures and the hops' lengths come from structures that the learned potential PET-MAD relaxed and DFT didn't. The potential was trained on r²SCAN.", "An element's sites are numbered in the order in which the structure lists them.", "The search follows a limited number of forms and hops, and can miss a lower path.", "Fixed settings of the search for hops, unless a run says otherwise: BFGS relaxes the defect's forms to 0.015 eV/Å or for 150 steps, whichever comes first. Each hop is first relaxed halfway along, in up to 5 of the roomiest ways past the atoms in between. Only hops that may bear on a barrier, and a few more, get a band, by one of those ways. Another way gets one only if its middle lies below that band's top, so a lower way can be missed. A band starts with 5 to 9 images between its ends, and has springs of 1 eV/Å² and the improved tangent. FIRE moves it to 0.3 eV/Å or for 25 steps, and then, with its top image climbing and looser limits for the others, to 0.04 eV/Å or for 80 steps. A band that passes a resting place is split there. A top image that hasn't settled is then moved on its own, by BFGS. A hop is given up if its ends relax to other places, if over 0.12 eV/Å is left on its top image, or if an atom jumps over 2.2 Å between images. In a larger cell BFGS relaxes each form and saddle to 0.01 eV/Å or for 110 steps, with a saddle kept from moving along its unstable mode, or along its band if none is found. It counts as lost there if its fastest atom's distance to one of its 4 nearest neighbours changes by over 0.3 Å. Any band still running 120 minutes into the search is stopped, and so is any relaxation at 180 minutes.", "Fixed settings of the denser bands in PET-MAD: up to 12 hops that still have no saddle, and may decide the easiest path or the barrier that was asked for, get such bands from two starts, and keep the lower. Those have 7 to 35 images between their ends, whatever number the run has set, and springs of 5 eV/Å². FIRE moves them whole for up to 250 steps, and only then do their top images climb, by BFGS. They are given up 220 minutes into the search, and in this potential the search's other two limits on time are 180 minutes longer than usual.", "Fixed settings of DFT's correction of a hop: it takes up to 10 quasi-Newton steps, which start from the potential's force constants and move no atom over 0.2 Å. They end once the next is predicted to change the energy by under 0.02 eV, or 0.06 after the last that is allowed, and that change is added. A saddle whose first forces reach 0.15 eV/Å (rms) is also tested by a step off it, if any step is left."], "caution": "Some of these results are doubtful; see the notes after them.", "structure": {"cell": {"a": 4.342, "c": 26.095}, "sites": [["La", "4e", 0, 0, 0.1428], ["Ni", "2a", 0, 0, 0], ["Ga", "4d", 0, 0.5, 0.25], ["Ga", "4e", 0, 0, 0.3036], ["Ga", "4e", 0, 0, 0.397], ["Ga", "8g", 0, 0.5, 0.0484]], "relaxed_in": "r²SCAN", "starting_structure": "a calculated one from the Materials Project"}, "values": {"barrier_in_all_three_directions_eV": 2.26, "hops_calculated_in_DFT": [{"between": "form B and form F", "length_Å": 2.97, "saddle_above_the_lowest_form_eV": 2.26}], "neighbours_of_the_moving_atom": {"at_the_limiting_saddle": "4 Ga at 2.36 to 2.70 Å and 2 La at 2.66 to 2.91 Å", "nearest_other_atom_there": "Ga at 3.01 Å", "nearest_Ga_there_had_they_not_moved": "1.95 to 2.79 Å"}, "by_the_learned_potential_alone": {"barrier_in_all_three_directions_without_size_correction_eV": 1.84, "energies_along_the_limiting_hop_without_size_correction_eV": [0.63, 0.74, 1.04, 1.56, 1.84, 1.41, 1.14], "limiting_hop_bows_by_Å": 0.4}}, "ground_state": {"method": "r²SCAN", "program": "dft", "energy_above_hull_meV_per_atom": 0, "magnetic_order": "none"}, "notes_on_the_results": {"notes": ["As the potential relaxes it in this supercell, without DFT, the interstitial can rest in several forms. Form A is at (0.00, 0.02, 0.50), with 10 Ga at 2.59 to 2.77 Å and 4 Ni at 2.89 to 3.28 Å. Form B, which is 0.62 eV higher, is at (0.02, 0.05, 0.08), with 1 Ni at 2.27 Å and 5 Ga at 2.46 to 2.81 Å (1 atom of La has moved 1.0 Å). Form C, which is 0.86 eV higher, is a pair of Ga atoms 2.28 Å apart, in place of one on a site of Ga1. Form D, which is 0.92 eV higher, is a pair of Ga atoms 2.37 Å apart, in place of one on a site of Ga2. Form E, which is 0.99 eV higher, is a pair of Ga atoms 2.31 Å apart, in place of one on a site of Ga1. Form F, which is 1.12 eV higher, is at (0.00, 0.50, 0.34), with 5 Ga at 2.48 to 2.62 Å and 2 La at 2.77 Å.", "The path also needs 3 other kinds of hop, with lower saddles, which this calculation left to the potential. As the potential relaxes it, form A has equivalent places 0.4 Å apart, which the search counts as one. No saddle was sought for the step between them, so if the path needs that step, the barrier may be higher.", "The barrier isn't corrected for the strain between the defect and its periodic copies, which is often worth 0.1 eV. The potential's correction, from a cell of 234 atoms (16.0 Å), wasn't applied, since its energies shift there against each other by up to 0.31 eV, which is more than strain would explain, so the cell's size may matter more than usual. The potential's own barrier is about the same in both cells, at 1.84 and 1.81 eV.", "On the potential's interstitial and saddle, r²SCAN found forces of 0.07 eV/Å (rms). Relaxing them in r²SCAN moved atoms by up to 0.18 Å. That took 1 step for the interstitial and 1 step for the saddle.", "Of 40 candidate hops, the potential has a finished band for 23. The search dropped 12 of the 40 beforehand, for lying over about 5 eV halfway or for sliding to another resting place. With no correction for the cell's size, it has the limiting hop's top at 1.84 eV. The lowest hops that this calculation left to the potential are one from form A to form B, in which 2 atoms move together, by 2.34 and 2.19 Å, with its top at 0.96 eV; one from form C to form D, in which 3 atoms move together, by 1.56, 1.17 and 1.17 Å, at 0.99 eV; one from form D to form E, in which 3 atoms move together, by 1.17, 1.15 and 0.97 Å, at 1.01 eV. Those with no finished band include one from form C to form D, in which 3 atoms move, by 2.20, 1.17 and 1.17 Å, whose roughly relaxed middle lies at 1.06 eV.", "The easiest path, which crosses the crystal in the ab plane, takes 0.64 eV with a size correction, by a calculation that rests partly on structures which only the potential relaxed.", "In the supercell the potential has 0.61 eV for the saddle that limits its own easiest path, and on the same structures, with no atom moved, a second potential, PET-OMat, has 0.67 eV."]}, "run_times": {"this_property": ["The learned potential PET-MAD, relaxations and nudged elastic bands for an interstitial's hops, then single points of the smaller cell in PET-OMat (118 atoms, at least 23 paths, minima and saddles relaxed again with 235 atoms): 1.7 h on 16 vCPUs (AMD EPYC).", "The learned potential PET-MAD, finite-difference Hessian to precondition DFT's steps, 2 runs (118 atoms): 97 s to 2.7 min each on 4 vCPUs.", "r²SCAN single point, 4 runs (118 atoms, 32 k-points): 4.9 to 6.6 min each on 16 vCPUs, summing to 24 min.", "Together these used 35 vCPU-hours."]}}